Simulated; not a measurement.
{"formula": "Y2RuAg", "space_group": "P4/mmm", "property": "relaxed structure and formation energy", "method": {"name": "r²SCAN", "program": "dft", "known_error": "On alloys and other crystals with few anions or none in our tests, it missed measured formation enthalpies by 0.05 eV per atom and volumes by 1.5% on average. Its competing phases and elements may have used any of our builds. Put on one zero, their energies agreed within 0.13 meV per atom in nine of ten, but about one magnetic run in fifty ended in another state."}, "notes": ["A learned potential took the relaxation's first steps, and DFT finished it. No distortion of lower symmetry was looked for, except any that an order of spins or orbitals brings, so the crystal may be unstable against one.", "The hull is built from a list of measured and predicted phases of these elements, in the same method. Most of those were relaxed by a learned potential and then loosely by DFT, which in a few left the potential's cell as it was.", "In our tests the cohesive energies of 22 transition metals missed by 0.4 eV per atom on average, and a compound carries its elements' errors in proportion.", "The states at the Fermi level are averaged over about 0.1 eV.", "The formation energy is relative to hcp Y (ferromagnetic in r²SCAN, unlike the real metal; the moments lower that metal by about 40 meV per Y atom), hcp Ru and fcc Ag."], "values": {"formation_energy_eV_per_atom": -0.314, "energy_above_hull_meV_per_atom": 81, "cohesive_energy_eV_per_atom": 4.67, "band_gap_eV": 0.0, "states_at_fermi_level_per_eV_per_atom": 0.51, "unenhanced_sommerfeld_coefficient_mJ_per_K2_per_mol_of_atoms": 1.21, "density_g_per_cm3": 7.5, "volume_Å3_per_atom": 21.42, "magnetic_order": "none", "dimensions_of_bonding": 3, "is_polar": false, "nearest_neighbours_Å": {"Y–Ag": 3.03, "Y–Ru": 3.03}, "neighbours": {"Y": "4 Ru at 3.03 Å, 4 Ag at 3.03 Å and 6 Y (4 at 3.49 and 2 at 3.52 Å)", "Ru": "8 Y at 3.03 Å, 4 Ag at 3.49 Å and 2 Ru at 3.52 Å", "Ag": "8 Y at 3.03 Å, 4 Ru at 3.49 Å and 2 Ag at 3.52 Å"}, "lowest_mixture_of_other_formulas": [{"formula": "Y3Ru2Ag", "space_group": "P4/mmm", "share_of_atoms": 0.75, "formation_energy_eV_per_atom": -0.375, "structure_is_from": "Alexandria"}, {"formula": "YAg", "space_group": "Pm-3m", "share_of_atoms": 0.25, "formation_energy_eV_per_atom": -0.323, "structure_is_from": "the Materials Project"}], "energy_above_that_mixture_meV_per_atom": 48}, "structure": {"cell": {"a": 4.933, "c": 3.52}, "sites": [["Y", "2e", 0, 0.5, 0.5], ["Ru", "1a", 0, 0, 0], ["Ag", "1c", 0.5, 0.5, 0]], "relaxed_in": "r²SCAN", "before_relaxation": {"source": "a calculated one from the Open Quantum Materials Database", "space_group": "P4/mmm", "cell": {"a": 4.95, "c": 3.531}, "sites": [["Y", "2e", 0, 0.5, 0.5], ["Ru", "1a", 0, 0, 0], ["Ag", "1c", 0.5, 0.5, 0]]}}, "notes_on_the_results": {"notes": ["The crystal lies 81 meV per atom above another structure of this formula, one from OQMD in space group P4/mmm too but with its atoms arranged differently. That structure has a formation energy of −0.395 eV per atom and 21.8 Å³ per atom, and is listed with 4 atoms in its primitive cell. On its own mesh of k-points, that structure's gap is zero in r²SCAN.", "No lower state came from starting with parallel or opposed spins."]}, "run_times": {"relaxation_and_ground_state": ["The learned potential PET-MAD, first guess at the structure, which DFT may not use (4 atoms): 13 s on 4 vCPUs (AMD EPYC).", "r²SCAN single point, 16 runs: from 7 s (4 atoms, 350 k-points, light settings) to 35 s (8 atoms, 192 k-points, spin-polarised, light settings) on 4 vCPUs (Intel Xeon), summing to 4.9 min.", "r²SCAN relaxation (4 atoms, 432 k-points, 4 steps): 16 s on 4 vCPUs (Intel Xeon).", "r²SCAN relaxation (4 atoms, 2,400 k-points, 4 steps): 5 s on 16 vCPUs (AMD EPYC).", "r²SCAN single point with band energies (4 atoms, 504 k-points, bands at 249 k-points): 16 s on 4 vCPUs (Intel Xeon).", "Together these used 24 vCPU-minutes."]}}